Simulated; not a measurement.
{"material": "amorphous SiO₂/largely crystalline HfO₂ with an oxide layer of 75% V and 25% Zr", "family": "dipole layers between amorphous silica and largely crystalline hafnia", "design": {"dopant": "Zr", "codopant": "V", "share": 75}, "added_cations_1e14_per_cm2": {"V": 5.44, "Zr": 1.81}, "method": "Learned potentials made this structure. NEP89 quenched the two films, and PET-MAD relaxed them, and then, with every mass set to 25 u, melted the middle of the stack at 5000 K, held it at 3200 K for 4.5 ps, cooled it to 1400 K in 9 ps and then to 100 K, and relaxed it. r²SCAN at 500 eV (PAW, Γ point, dipole correction) then relaxed it for up to 12 steps, towards 0.12 eV/Å. Atoms tagged 0 stayed where the potentials put them, and those tagged 2 moved as one body. The undoped stacks' and crystalline oxides' values were calculated beforehand in the DFT code, with the same PAW files. A threshold shift is the vacuum step of a blank, which is the same stack with a layer of HfO₂, less this stack's.", "check_against_measurements": "This method missed its check: for six elements, differences between mean shifts were 0.32 V off, where 0.25 was allowed and predicting no change gives 0.44. That supports a large change's direction, and not its size. The other quantities are unchecked. No measured shift was compared for V. No measured shift was compared for Zr.", "limits": "There is no silicon channel, gate metal or fixed charge, and the layer was put at the interface by hand. The potentials have no explicit long-range electrostatics. PET-MAD's energies favour large dipoles more than r²SCAN's do, so it probably exaggerates differences between layers. The slab's free faces can set its gap. The melt's height is fixed by an assumed volume for each oxide, which the added thickness mostly repeats.", "note": "This is one small glass. Its step scatters from glass to glass by 0.6 to 1.2 V, depending on the layer, so only the mean of many is a prediction. A state's shares are as the DFT code divides it among the atoms, and another division would give other shares.", "zero_of_the_shifts": "The blank only adds HfO₂ to HfO₂, which should shift nothing, yet its vacuum step lies 0.26 ± 0.05 V from that of the stack with no layer, for an unknown cause. So the zero of these shifts is unsure by about that much, and those from the blank were mostly more negative than the measured ones. This layer's mean shift is negative from the blank and positive from the stack with no layer, so the calculation doesn't show which way it moves a threshold.", "threshold_shift_of_all_cells_V": {"mean": -0.141, "standard_error": 0.065, "cells": 125, "mean_from_the_stack_with_no_layer": 0.126}, "r2SCAN": {"vacuum_step_hafnia_less_silica_eV": -1.281, "slab_gap_eV": 2.278, "highest_filled_state_shares": {"Si": 0.0, "O": 0.96, "Hf": 0.04, "Zr": 0.0, "V": 0.0}, "lowest_empty_state_shares": {"Si": 0.0, "O": 0.25, "Hf": 0.03, "Zr": 0.0, "V": 0.72}, "threshold_shift_V": -0.263, "largest_force_left_eV_per_angstrom": 0.073, "dopants": {"V": {"effective_coordination_number": 3.83, "oxygen_bond_angstrom": 1.72, "share_of_its_oxygens_on_Si": 0.04, "share_of_its_oxygens_on_Hf": 0.52}, "Zr": {"effective_coordination_number": 5.18, "oxygen_bond_angstrom": 2.068, "share_of_its_oxygens_on_Si": 0.09, "share_of_its_oxygens_on_Hf": 0.36}}, "Si_O_Si_bridges": 47, "oxygens_on_one_Si": 2, "O_O_bonds": 0}, "structure_from_the_learned_potentials": {"cell_angstrom": [10.5, 10.5, 30.0], "elements": "Si O Si Si Si O O O O Si O O Si O O O O O Si O O Si O O Si Si O Si O Si O O O O Si O O Si O Si O O O Si Si O Si Si Si O Si O O O Si O O O O O O O O Si O O O O O Si O O Hf O Hf O O O O O O Hf O O O Hf Hf O Hf O O Hf Hf Hf O O Hf O Hf O O Hf Hf Hf O Hf O O O Hf O O Hf Hf Hf O O O O O O Hf O O Hf O O O O O O O O O O Hf O O Hf Hf O O O O O Zr O V V O V O O O O V O O O V O O V Zr O O O O O O O", "tags": "000010011100010000011100110110011101101110000110110000111001101111001000221212122212212122222111211121122122221122122121122111222221111112111111111111111111111111111111111", "positions_angstrom": [[8.664, 9.329, 6.317], [10.185, 8.838, 6.256], [7.684, 6.596, 6.17], [7.259, 2.282, 8.596], [7.863, 8.822, 11.716], [2.057, 10.131, 6.238], [5.978, 1.662, 7.803], [2.686, 5.463, 11.228], [4.357, 7.347, 12.017], [2.869, 2.428, 9.117], [9.453, 3.037, 5.324], [3.985, 9.291, 7.714], [4.941, 5.082, 6.344], [9.853, 10.23, 9.349], [10.035, 4.465, 7.573], [1.264, 8.725, 8.302], [8.048, 9.364, 7.837], [1.68, 3.224, 8.37], [7.469, 8.053, 8.637], [3.72, 9.682, 12.883], [3.56, 7.307, 9.526], [2.185, 9.926, 13.407], [6.226, 5.941, 5.827], [8.746, 0.332, 5.707], [5.328, 4.383, 9.248], [3.932, 6.367, 10.812], [8.416, 2.32, 7.481], [9.107, 0.686, 10.432], [4.252, 3.194, 9.308], [5.539, 1.998, 6.257], [4.389, 0.881, 5.986], [0.233, 8.079, 10.622], [1.134, 8.724, 13.042], [7.839, 1.467, 9.842], [3.386, 0.126, 7.028], [2.41, 2.179, 10.637], [0.461, 4.958, 10.009], [2.026, 5.938, 6.191], [8.491, 10.312, 11.633], [4.799, 8.903, 11.937], [6.809, 3.747, 9.126], [6.88, 1.986, 5.334], [7.811, 8.13, 5.569], [4.512, 8.522, 9.015], [0.859, 4.606, 8.487], [10.323, 1.613, 10.972], [1.359, 1.133, 11.21], [1.22, 8.806, 6.681], [1.138, 5.108, 11.479], [5.189, 5.411, 10.473], [9.922, 4.499, 5.944], [8.8, 5.603, 5.548], [1.813, 5.718, 7.792], [5.887, 7.891, 8.496], [0.066, 7.81, 12.214], [1.0, 3.797, 12.386], [6.379, 8.939, 12.38], [4.932, 5.23, 7.947], [3.539, 5.602, 5.725], [1.681, 10.225, 10.45], [1.607, 0.824, 12.767], [0.9, 5.006, 5.427], [4.749, 9.425, 10.375], [0.638, 9.29, 9.648], [7.806, 8.153, 10.219], [8.985, 8.013, 12.596], [4.967, 3.49, 6.033], [1.839, 7.519, 5.938], [0.419, 6.25, 12.394], [8.409, 1.913, 5.91], [7.998, 6.759, 7.785], [3.024, 1.074, 8.271], [6.2, 5.237, 23.151], [7.311, 3.487, 22.86], [4.509, 10.492, 20.61], [10.032, 10.485, 22.663], [0.677, 5.194, 21.006], [7.642, 1.738, 24.674], [5.414, 5.555, 17.328], [4.833, 1.734, 24.626], [10.032, 3.48, 22.658], [3.535, 10.484, 24.249], [3.309, 8.762, 21.002], [2.063, 10.484, 22.857], [7.313, 10.489, 22.861], [2.05, 8.739, 19.481], [0.948, 1.734, 23.139], [5.927, 5.124, 20.952], [0.95, 8.734, 23.142], [2.391, 8.735, 24.672], [2.39, 1.737, 24.665], [8.787, 3.484, 24.247], [0.949, 5.233, 23.14], [9.694, 3.399, 20.537], [0.649, 1.72, 20.988], [9.596, 4.939, 14.963], [6.2, 8.738, 23.149], [2.783, 5.186, 17.349], [9.932, 6.969, 20.499], [9.032, 7.51, 18.484], [4.784, 10.487, 22.666], [4.8, 7.173, 20.51], [1.844, 5.066, 19.266], [8.787, 10.487, 24.249], [7.644, 5.236, 24.676], [1.834, 1.6, 19.282], [10.085, 1.735, 24.619], [4.834, 5.236, 24.625], [2.062, 6.984, 22.858], [6.197, 1.738, 23.15], [1.613, 1.535, 17.231], [1.921, 2.82, 14.871], [3.536, 6.984, 24.25], [3.533, 3.484, 24.249], [9.717, 10.345, 20.58], [10.03, 6.983, 22.658], [4.833, 8.734, 24.622], [0.684, 10.34, 19.178], [2.39, 5.234, 24.671], [0.614, 3.422, 19.08], [8.707, 5.356, 20.402], [8.789, 6.985, 24.25], [7.643, 8.741, 24.676], [6.47, 1.47, 13.929], [4.519, 3.452, 20.579], [3.33, 1.706, 20.742], [4.782, 6.985, 22.666], [10.085, 5.233, 24.615], [4.782, 3.485, 22.667], [2.062, 3.486, 22.854], [10.085, 8.73, 24.618], [4.378, 3.176, 16.259], [3.476, 5.383, 20.378], [5.834, 8.858, 21.055], [5.906, 1.812, 20.943], [5.86, 1.816, 15.812], [8.295, 10.255, 19.037], [7.312, 6.988, 22.866], [7.204, 1.501, 19.202], [7.089, 5.057, 19.137], [3.885, 7.854, 18.742], [0.661, 8.665, 21.044], [5.6, 3.597, 18.841], [4.601, 8.007, 15.947], [8.628, 8.54, 20.728], [4.789, 9.41, 17.507], [8.162, 3.332, 19.169], [5.328, 6.506, 15.745], [8.02, 5.131, 15.61], [8.098, 5.159, 17.254], [7.188, 2.94, 13.357], [7.026, 3.766, 15.047], [3.171, 10.371, 18.843], [6.592, 7.063, 19.429], [8.669, 1.58, 20.74], [1.414, 1.377, 15.581], [2.099, 10.3, 14.986], [10.286, 1.594, 15.137], [1.06, 6.941, 19.091], [7.75, 8.453, 18.926], [6.749, 8.768, 17.556], [5.636, 0.171, 18.967], [4.156, 4.22, 17.525], [0.053, 3.364, 14.037], [7.082, 6.511, 15.153], [8.869, 2.899, 13.02], [4.469, 5.678, 14.716], [7.144, 1.682, 17.198], [6.348, 3.617, 12.204], [4.708, 0.32, 16.167], [3.183, 3.323, 18.891]]}, "structure_after_r2SCAN": {"cell_angstrom": [10.5, 10.5, 30.0], "elements": "Si O Si Si Si O O O O Si O O Si O O O O O Si O O Si O O Si Si O Si O Si O O O O Si O O Si O Si O O O Si Si O Si Si Si O Si O O O Si O O O O O O O O Si O O O O O Si O O Hf O Hf O O O O O O Hf O O O Hf Hf O Hf O O Hf Hf Hf O O Hf O Hf O O Hf Hf Hf O Hf O O O Hf O O Hf Hf Hf O O O O O O Hf O O Hf O O O O O O O O O O Hf O O Hf Hf O O O O O Zr O V V O V O O O O V O O O V O O V Zr O O O O O O O", "tags": "000010011100010000011100110110011101101110000110110000111001101111001000221212122212212122222111211121122122221122122121122111222221111112111111111111111111111111111111111", "positions_angstrom": [[8.664, 9.329, 6.317], [10.185, 8.838, 6.256], [7.684, 6.596, 6.17], [7.259, 2.282, 8.596], [7.87, 8.798, 11.707], [2.057, 10.131, 6.238], [5.978, 1.662, 7.803], [2.672, 5.434, 11.264], [4.343, 7.336, 12.014], [2.855, 2.419, 9.125], [9.453, 3.037, 5.324], [3.985, 9.291, 7.714], [4.941, 5.082, 6.344], [9.855, 10.196, 9.359], [10.035, 4.465, 7.573], [1.264, 8.725, 8.302], [8.048, 9.364, 7.837], [1.68, 3.224, 8.37], [7.469, 8.053, 8.637], [3.714, 9.703, 12.791], [3.571, 7.293, 9.536], [2.199, 9.85, 13.378], [6.226, 5.941, 5.827], [8.746, 0.332, 5.707], [5.314, 4.373, 9.247], [3.912, 6.339, 10.824], [8.416, 2.32, 7.481], [9.106, 0.669, 10.422], [4.234, 3.188, 9.307], [5.539, 1.998, 6.257], [4.389, 0.881, 5.986], [0.238, 8.018, 10.599], [1.135, 8.678, 12.999], [7.847, 1.449, 9.825], [3.386, 0.126, 7.028], [2.413, 2.136, 10.653], [0.485, 4.862, 10.047], [2.026, 5.938, 6.191], [8.48, 10.3, 11.626], [4.811, 8.883, 11.906], [6.799, 3.736, 9.144], [6.88, 1.986, 5.334], [7.811, 8.13, 5.569], [4.512, 8.522, 9.015], [0.859, 4.606, 8.487], [10.333, 1.593, 10.95], [1.352, 1.1, 11.224], [1.22, 8.806, 6.681], [1.133, 5.021, 11.544], [5.169, 5.364, 10.505], [9.922, 4.499, 5.944], [8.8, 5.603, 5.548], [1.813, 5.718, 7.792], [5.887, 7.891, 8.496], [0.061, 7.747, 12.191], [1.027, 3.742, 12.522], [6.383, 8.899, 12.353], [4.932, 5.23, 7.947], [3.539, 5.602, 5.725], [1.666, 10.174, 10.508], [1.554, 0.804, 12.825], [0.9, 5.006, 5.427], [4.761, 9.425, 10.358], [0.635, 9.254, 9.659], [7.821, 8.138, 10.211], [8.992, 7.993, 12.579], [4.967, 3.49, 6.033], [1.839, 7.519, 5.938], [0.395, 6.194, 12.392], [8.409, 1.913, 5.91], [7.998, 6.759, 7.785], [3.024, 1.074, 8.271], [6.478, 4.25, 23.592], [7.59, 2.5, 23.302], [4.804, 9.507, 21.057], [10.311, 9.498, 23.104], [0.975, 4.209, 21.446], [7.92, 0.751, 25.116], [5.763, 4.577, 17.747], [5.111, 0.748, 25.068], [10.31, 2.493, 23.1], [3.814, 9.497, 24.691], [3.604, 7.788, 21.434], [2.342, 9.497, 23.299], [7.591, 9.502, 23.302], [2.364, 7.763, 19.908], [1.226, 0.747, 23.581], [6.232, 4.142, 21.385], [1.228, 7.747, 23.583], [2.67, 7.748, 25.113], [2.669, 0.75, 25.107], [9.066, 2.497, 24.689], [1.228, 4.246, 23.582], [10.003, 2.414, 20.98], [0.947, 0.729, 21.406], [9.939, 4.142, 15.305], [6.479, 7.752, 23.59], [3.124, 4.222, 17.807], [10.242, 5.993, 20.944], [9.352, 6.54, 18.914], [5.062, 9.5, 23.108], [5.121, 6.186, 20.95], [2.153, 4.086, 19.71], [9.065, 9.5, 24.69], [7.922, 4.248, 25.118], [2.144, 0.633, 19.68], [10.364, 0.748, 25.06], [5.112, 4.249, 25.066], [2.34, 5.997, 23.3], [6.476, 0.751, 23.591], [1.97, 0.743, 17.598], [2.162, 2.349, 15.208], [3.814, 5.996, 24.692], [3.812, 2.497, 24.691], [10.044, 9.373, 21.007], [10.309, 5.996, 23.1], [5.112, 7.747, 25.063], [1.011, 9.374, 19.584], [2.669, 4.247, 25.112], [0.919, 2.449, 19.52], [9.022, 4.383, 20.825], [9.068, 5.998, 24.691], [7.922, 7.754, 25.117], [6.878, 0.533, 14.383], [4.816, 2.472, 21.02], [3.623, 0.717, 21.158], [5.061, 5.998, 23.107], [10.364, 4.246, 25.057], [5.061, 2.498, 23.108], [2.341, 2.499, 23.295], [10.364, 7.743, 25.059], [4.699, 2.203, 16.701], [3.77, 4.404, 20.834], [6.135, 7.866, 21.501], [6.201, 0.832, 21.373], [6.19, 0.848, 16.249], [8.65, 9.277, 19.447], [7.59, 6.001, 23.307], [7.524, 0.493, 19.66], [7.413, 4.077, 19.571], [4.222, 6.874, 19.19], [0.963, 7.698, 21.469], [5.889, 2.648, 19.274], [4.91, 7.036, 16.4], [8.926, 7.56, 21.161], [5.116, 8.438, 17.95], [8.456, 2.342, 19.633], [5.691, 5.562, 16.189], [8.386, 4.2, 16.04], [8.476, 4.156, 17.689], [7.545, 2.017, 13.789], [7.39, 2.844, 15.471], [3.496, 9.391, 19.248], [6.921, 6.078, 19.869], [8.969, 0.586, 21.198], [1.663, 0.888, 15.947], [2.291, 10.015, 14.982], [10.556, 1.074, 15.54], [1.382, 5.965, 19.54], [8.069, 7.475, 19.361], [7.084, 7.781, 17.978], [5.985, -0.873, 19.445], [4.502, 3.263, 17.97], [0.422, 2.777, 14.153], [7.453, 5.59, 15.628], [9.21, 2.098, 13.36], [4.862, 4.731, 15.138], [7.43, 0.727, 17.661], [6.619, 2.678, 12.687], [5.046, -0.653, 16.601], [3.494, 2.358, 19.336]]}, "run_times": ["melt and quench of 2 cells with the learned potential PET-MAD, 64 runs (171 atoms): 2,370 to 6,006 s each on 4 vCPUs (AMD EPYC, Intel Xeon).", "r²SCAN relaxation, 128 runs (171 atoms): 114 to 1,258 s each on 16 vCPUs (AMD EPYC, Intel Xeon).", "HSE06 single point, 3 runs (171 atoms): 1,173 to 1,382 s each on 16 vCPUs (Intel Xeon)."]}